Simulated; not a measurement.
{"material": "amorphous Zr₀.₉Si₀.₁O₂ on monolayer MoS₂", "family": "amorphous insulators on monolayer channels", "design": {"channel": "MoS2", "host": "Zr", "guest": "Si", "share": 0.1, "nitrogen": 0}, "what": "one periodic stack of amorphous Zr₀.₉Si₀.₁O₂ and monolayer MoS₂, with two interfaces", "formula": "Mo12Zr33H8O78S24Si4", "method": "A stack is periodic, with one perfect trigonal prismatic sheet of 12 formula units between the two faces of a film of the insulator. The film was melted and quenched alone by the learned potential PET-MAD, with every mass set to 25 u, and four hydrogens on each face, which extra anions balance (two H₂O in an oxide). Restraints kept it within 21 Å, the anions apart, and each hydrogen on an anion near its face. That potential, with D3's dispersion, laid the sheet on the film and set the stack's height. Then r²SCAN+rVV10 relaxed its atoms for up to about eight steps at Γ, and r²SCAN at one other k-point lined up the sheet and the film's middle by the potentials at their atoms. The insulator's edges are medians over 6 cells of the glass alone, which PET-MAD quenched and r²SCAN relaxed. They are from PBE0 with 1/ε∞ of exact exchange, in one snapshot of PET-MAD's zero-point and 300 K vibrations. The sheet is cut from the 2H crystal, as r²SCAN+rVV10 relaxes that. Its edges are the free sheet's in HSE06, each moved as spin–orbit coupling moves r²SCAN's. The code is our DFT code, but for the crystal, the spin–orbit shifts and the glass's ε∞, which are VASP's.", "check_against_measurements": {"summary": "This method failed its check, against 20 barriers for holes by photoemission on MoS₂ and WS₂ of one or more layers. A change of insulator was 1.31 eV off (root mean square), where 0.5 was allowed and predicting no change gives 1.28. The values were 1.0 eV off, and the worst, one each of TiO₂ and ZnO, 2.5 eV. Three changes of channel on silica were 0.95 eV off, against 0.57. Six conduction edges by internal photoemission were from 0.4 eV too low to 1.4 eV too high. These figures are from before hydrogen was tethered to the anions in the melt. The channel's gap, which the barrier for electrons subtracts, is unchecked, as are the density, the permittivity and the bonds.", "properties": {}}, "caveats": ["The barriers rest on the dipoles of the film's faces, which the potential and the assumed amount of hydrogen set, and the standard errors leave that out. The potential feels no long-range field, and nothing keeps a film unpolarised. So a stack's barriers are for the film's middle, between faces whose own can differ by 2 eV. An insulator that is grown on a sheet may meet it quite differently, and its screening of the sheet's gap isn't included.", "A stack has a gap if r²SCAN gives it over 0.3 eV at its one k-point. The others are averaged in, and the mean is unsound if they are the majority.", "By our own rule, a cell is partly crystallised if its cations' strongest Bragg peak is over half a perfect crystal's. Glassy ones have 0.15 to 0.4 of it, and some lie between.", "The hybrid's gaps of these glasses can miss those of real films by about 2 eV either way. Silica's is 9.9 eV against a measured 8.9 (Afanas'ev and Stesmans, 2000).", "The quick quench leaves defects in some films, such as molecules of water, or silicon with under four anions."], "against_photoemission": "This very pair wasn't compared. In the check's ZrO₂ on monolayer MoS₂, the barrier for holes is 1.51 eV below one group's measured value. In the check's ZrO₂ on multilayer MoS₂, the barrier for holes is 0.23 eV above one group's measured value. Those two groups' measurements conflict by about 1.7 eV, once the calculated change with thickness is allowed for. This design may miss by another amount.", "this_stack": {"electron_barrier_ev": 2.426, "hole_barrier_ev": 1.187, "r2scan_gap_at_one_k_point_ev": 2.102}, "mean_of_all_stacks": {"electron_barrier_ev": 1.782, "hole_barrier_ev": 1.828, "percent_with_a_gap": 100.0}, "partly_crystallised": false, "strongest_bragg_peak_of_the_cations": 0.462, "closest_pair_across_without_hydrogen": {"atoms": "S–O", "angstrom": 2.91}, "hydrogens_on_no_anion": 0, "oxygens_with_two_or_more_hydrogens": 1, "silicons_with_under_four_anions": 0, "quench_ps": 14.4, "structure_from_learned_potential": {"lattice_angstrom": [[11.0, 0.0, 0.0], [-5.5, 9.526, 0.0], [0.0, 0.0, 23.632]], "sites_fractional": [["Mo", 0.1727, 0.6494, 0.0609], ["S", 0.8414, 0.3188, 0.9946], ["S", 0.8395, 0.3178, 0.1267], ["Mo", 0.3414, 0.9864, 0.0605], ["S", 0.0076, 0.6509, 0.9951], ["S", 0.0071, 0.6516, 0.1267], ["Mo", 0.1737, 0.1532, 0.0603], ["S", 0.842, 0.8177, 0.994], ["S", 0.8403, 0.8185, 0.1256], ["Mo", 0.3401, 0.4845, 0.0605], ["S", 0.0085, 0.1536, 0.9943], ["S", 0.0075, 0.1521, 0.1262], ["Mo", 0.5092, 0.8167, 0.0595], ["S", 0.1732, 0.4844, 0.9949], ["S", 0.1735, 0.4838, 0.1267], ["Mo", 0.5065, 0.3184, 0.0595], ["S", 0.1741, 0.9855, 0.995], ["S", 0.1743, 0.9872, 0.1262], ["Mo", 0.6741, 0.6513, 0.0599], ["S", 0.3395, 0.3189, 0.9943], ["S", 0.3405, 0.3187, 0.1261], ["Mo", 0.8431, 0.9855, 0.0596], ["S", 0.5069, 0.6498, 0.9941], ["S", 0.5078, 0.6514, 0.1261], ["Mo", 0.6742, 0.1527, 0.0601], ["S", 0.3401, 0.8175, 0.995], ["S", 0.3439, 0.8181, 0.1246], ["Mo", 0.841, 0.4845, 0.0606], ["S", 0.507, 0.1513, 0.9939], ["S", 0.507, 0.1533, 0.1251], ["Mo", 0.0072, 0.8177, 0.0607], ["S", 0.6753, 0.485, 0.9943], ["S", 0.6735, 0.4848, 0.1256], ["Mo", 0.0068, 0.318, 0.0607], ["S", 0.675, 0.9851, 0.995], ["S", 0.6764, 0.9851, 0.1247], ["O", 0.9035, 0.8514, 0.7757], ["O", 0.4987, 0.6677, 0.4831], ["O", 0.6367, 0.8397, 0.2522], ["O", 0.4511, 0.4145, 0.5133], ["O", 0.7519, 0.8323, 0.347], ["Zr", 0.0394, 0.3792, 0.4775], ["Zr", 0.6919, 0.2063, 0.2817], ["O", 0.296, 0.068, 0.4149], ["O", 0.3858, 0.2848, 0.6219], ["O", 0.2688, 0.1559, 0.303], ["O", 0.4329, 0.6176, 0.5908], ["O", 0.9254, 0.301, 0.8143], ["O", 0.6479, 0.8718, 0.5559], ["Zr", 0.1891, 0.7271, 0.5595], ["O", 0.9613, 0.9139, 0.5495], ["O", 0.5782, 0.3012, 0.2467], ["O", 0.9993, 0.7128, 0.6012], ["Zr", 0.8236, 0.9954, 0.2878], ["Zr", 0.2942, 0.6572, 0.3604], ["Zr", 0.8076, 0.8749, 0.6064], ["O", 0.5862, 0.0581, 0.5982], ["O", 0.6317, 0.9471, 0.4392], ["O", 0.6873, 0.062, 0.3375], ["O", 0.4729, 0.4725, 0.2663], ["O", 0.9465, 0.6779, 0.7076], ["Zr", 0.9988, 0.348, 0.7384], ["O", 0.2739, 0.9187, 0.6087], ["O", 0.4277, 0.4927, 0.6801], ["Zr", 0.4305, 0.2232, 0.4731], ["O", 0.8744, 0.0853, 0.4891], ["O", 0.1603, 0.6285, 0.637], ["Zr", 0.142, 0.8585, 0.4187], ["O", 0.5682, 0.2734, 0.5516], ["Si", 0.4901, 0.7364, 0.5407], ["O", 0.7203, 0.6733, 0.5813], ["O", 0.6751, 0.3828, 0.4562], ["Zr", 0.1215, 0.8592, 0.6706], ["O", 0.1814, 0.3415, 0.3422], ["Zr", 0.6706, 0.0561, 0.516], ["O", 0.4407, 0.8049, 0.6819], ["O", 0.0852, 0.2953, 0.5495], ["Zr", 0.7256, 0.1463, 0.8096], ["O", 0.4552, 0.6113, 0.3713], ["O", 0.2674, 0.8867, 0.2361], ["O", 0.9402, 0.6517, 0.4247], ["O", 0.9743, 0.9227, 0.6646], ["O", 0.1875, 0.5152, 0.7427], ["O", 0.7258, 0.5749, 0.7742], ["O", 0.2555, 0.0784, 0.6859], ["Zr", 0.0018, 0.3432, 0.3315], ["O", 0.5277, 0.1523, 0.6866], ["O", 0.0746, 0.538, 0.5228], ["Zr", 0.6016, 0.9938, 0.6823], ["O", 0.9663, 0.9544, 0.2491], ["O", 0.6779, 0.4599, 0.6531], ["O", 0.6595, 0.5118, 0.3468], ["Zr", 0.1658, 0.1682, 0.3795], ["O", 0.9819, 0.6752, 0.8192], ["Si", 0.7195, 0.3566, 0.5192], ["O", 0.5274, 0.0965, 0.4708], ["O", 0.4288, 0.2845, 0.7516], ["O", 0.6358, 0.2748, 0.8141], ["Zr", 0.5233, 0.4873, 0.5996], ["Zr", 0.3785, 0.0573, 0.7569], ["Zr", 0.891, 0.7089, 0.5165], ["O", 0.8377, 0.4026, 0.3118], ["O", 0.8056, 0.2729, 0.5164], ["O", 0.403, 0.3296, 0.4008], ["Zr", 0.2827, 0.2799, 0.6968], ["Zr", 0.0803, 0.1076, 0.5166], ["Zr", 0.8151, 0.9299, 0.4244], ["O", 0.8017, 0.1187, 0.7327], ["O", 0.8366, 0.4015, 0.7222], ["O", 0.9535, 0.0994, 0.36], ["Si", 0.0164, 0.2767, 0.6123], ["O", 0.2995, 0.8174, 0.4116], ["Zr", 0.1533, 0.9659, 0.2672], ["Zr", 0.4384, 0.8622, 0.2411], ["O", 0.4268, 0.8609, 0.3242], ["O", 0.2212, 0.5277, 0.4338], ["Zr", 0.9089, 0.9995, 0.7266], ["O", 0.1168, 0.5522, 0.3221], ["O", 0.1729, 0.2758, 0.4549], ["O", 0.2214, 0.8663, 0.7427], ["O", 0.3899, 0.803, 0.5356], ["O", 0.8145, 0.5024, 0.5512], ["O", 0.7139, 0.0132, 0.8654], ["O", 0.7689, 0.6732, 0.2494], ["O", 0.8854, 0.2059, 0.2661], ["Zr", 0.5849, 0.6633, 0.3012], ["O", 0.7851, 0.7623, 0.4646], ["O", 0.5798, 0.0528, 0.2257], ["Zr", 0.4778, 0.3336, 0.3159], ["O", 0.9198, 0.1073, 0.6171], ["Zr", 0.8035, 0.4774, 0.3859], ["O", 0.0404, 0.9973, 0.4393], ["O", 0.7197, 0.8887, 0.6801], ["Zr", 0.4264, 0.1211, 0.6113], ["O", 0.0876, 0.8695, 0.3376], ["Si", 0.8893, 0.6963, 0.7708], ["Zr", 0.6443, 0.3925, 0.7363], ["Zr", 0.3112, 0.6014, 0.6749], ["O", 0.5564, 0.1971, 0.3479], ["O", 0.3655, 0.0897, 0.8403], ["O", 0.2734, 0.1244, 0.5292], ["O", 0.1073, 0.8095, 0.5025], ["O", 0.9204, 0.3579, 0.4082], ["O", 0.0809, 0.1914, 0.7393], ["Zr", 0.382, 0.4858, 0.4447], ["Zr", 0.89, 0.5191, 0.6419], ["O", 0.154, 0.3528, 0.6536], ["O", 0.3744, 0.6459, 0.2694], ["Zr", 0.5144, 0.0086, 0.39], ["O", 0.9282, 0.3523, 0.631], ["O", 0.5393, 0.0093, 0.7653], ["H", 0.3304, 0.5528, 0.2533], ["H", 0.8491, 0.7703, 0.2463], ["H", 0.8019, 0.6159, 0.2671], ["H", 0.5947, 0.3604, 0.2142], ["H", 0.5484, 0.2377, 0.836], ["H", 0.0792, 0.7177, 0.808], ["H", 0.7426, 0.9867, 0.899], ["H", 0.322, 0.0197, 0.8692]]}, "structure_after_r2scan": {"lattice_angstrom": [[11.0, 0.0, 0.0], [-5.5, 9.526, 0.0], [0.0, 0.0, 23.632]], "sites_fractional": [["Mo", 0.2142, 0.6648, 0.0548], ["S", 0.8816, 0.3324, 0.9878], ["S", 0.8804, 0.3318, 0.1202], ["Mo", 0.3822, 0.0001, 0.0547], ["S", 0.0491, 0.6657, 0.9881], ["S", 0.0471, 0.6652, 0.1206], ["Mo", 0.2149, 0.1666, 0.0537], ["S", 0.8823, 0.8322, 0.9874], ["S", 0.8809, 0.8318, 0.1196], ["Mo", 0.3815, 0.4994, 0.054], ["S", 0.0485, 0.1667, 0.9876], ["S", 0.0482, 0.1656, 0.1201], ["Mo", 0.5499, 0.8323, 0.0542], ["S", 0.2143, 0.4994, 0.9882], ["S", 0.2147, 0.4979, 0.1207], ["Mo", 0.548, 0.3325, 0.0529], ["S", 0.2156, 0.9992, 0.9882], ["S", 0.2143, 0.0007, 0.1203], ["Mo", 0.7149, 0.6656, 0.0535], ["S", 0.381, 0.3331, 0.9873], ["S", 0.3821, 0.3327, 0.1198], ["Mo", 0.8824, 0.9992, 0.0536], ["S", 0.5482, 0.6658, 0.9877], ["S", 0.549, 0.6651, 0.1202], ["Mo", 0.7146, 0.1656, 0.0537], ["S", 0.3815, 0.8323, 0.989], ["S", 0.383, 0.8316, 0.1205], ["Mo", 0.8816, 0.499, 0.0538], ["S", 0.5474, 0.1646, 0.9873], ["S", 0.549, 0.1682, 0.1193], ["Mo", 0.0483, 0.8321, 0.0541], ["S", 0.7158, 0.4994, 0.9873], ["S", 0.7141, 0.4984, 0.1195], ["Mo", 0.0479, 0.3322, 0.0542], ["S", 0.7151, 0.9988, 0.9875], ["S", 0.7172, 0.0001, 0.1199], ["O", 0.9019, 0.8405, 0.7881], ["O", 0.4875, 0.6616, 0.4849], ["O", 0.6274, 0.8354, 0.2535], ["O", 0.4355, 0.4096, 0.5153], ["O", 0.7397, 0.8246, 0.3493], ["Zr", 0.0253, 0.3667, 0.4806], ["Zr", 0.6813, 0.1961, 0.2831], ["O", 0.2902, 0.0676, 0.4188], ["O", 0.358, 0.2768, 0.6241], ["O", 0.2682, 0.1615, 0.3006], ["O", 0.4246, 0.6168, 0.5934], ["O", 0.9132, 0.3112, 0.8135], ["O", 0.6316, 0.8664, 0.5596], ["Zr", 0.1719, 0.7191, 0.5605], ["O", 0.947, 0.926, 0.5625], ["O", 0.5771, 0.3, 0.2469], ["O", 0.9889, 0.7085, 0.6088], ["Zr", 0.8139, 0.9862, 0.2895], ["Zr", 0.28, 0.6523, 0.3626], ["Zr", 0.7872, 0.8806, 0.6203], ["O", 0.5584, 0.0575, 0.5953], ["O", 0.6235, 0.9423, 0.4436], ["O", 0.6787, 0.0548, 0.3401], ["O", 0.4657, 0.4689, 0.2669], ["O", 0.9253, 0.6775, 0.7112], ["Zr", 0.9853, 0.3542, 0.7355], ["O", 0.2476, 0.9121, 0.6102], ["O", 0.3927, 0.4781, 0.681], ["Zr", 0.4277, 0.2233, 0.4734], ["O", 0.87, 0.0878, 0.4885], ["O", 0.1665, 0.6195, 0.6329], ["Zr", 0.1233, 0.8501, 0.4217], ["O", 0.5577, 0.2808, 0.5543], ["Si", 0.4767, 0.7327, 0.5417], ["O", 0.7097, 0.6795, 0.5936], ["O", 0.6743, 0.3908, 0.4584], ["Zr", 0.099, 0.8622, 0.674], ["O", 0.1715, 0.3261, 0.3448], ["Zr", 0.6702, 0.0573, 0.5204], ["O", 0.4441, 0.8256, 0.6788], ["O", 0.0534, 0.2726, 0.5575], ["Zr", 0.7231, 0.1493, 0.8078], ["O", 0.442, 0.6081, 0.372], ["O", 0.2524, 0.8804, 0.2383], ["O", 0.9614, 0.654, 0.3996], ["O", 0.958, 0.9377, 0.6756], ["O", 0.1808, 0.5087, 0.7384], ["O", 0.7115, 0.567, 0.7822], ["O", 0.241, 0.0746, 0.6888], ["Zr", 0.9936, 0.33, 0.334], ["O", 0.5135, 0.1519, 0.6864], ["O", 0.0614, 0.5302, 0.5224], ["Zr", 0.6069, 0.016, 0.6778], ["O", 0.957, 0.9487, 0.2472], ["O", 0.6479, 0.4549, 0.6597], ["O", 0.6563, 0.5091, 0.3459], ["Zr", 0.1585, 0.1522, 0.3802], ["O", 0.9705, 0.6487, 0.8204], ["Si", 0.7101, 0.3605, 0.5221], ["O", 0.5297, 0.1029, 0.4725], ["O", 0.4078, 0.2739, 0.7554], ["O", 0.6166, 0.263, 0.8193], ["Zr", 0.4988, 0.4737, 0.6018], ["Zr", 0.3676, 0.047, 0.756], ["Zr", 0.8687, 0.7191, 0.5321], ["O", 0.829, 0.3891, 0.3128], ["O", 0.7973, 0.2771, 0.5208], ["O", 0.3983, 0.3278, 0.4016], ["Zr", 0.2543, 0.2678, 0.7032], ["Zr", 0.0792, 0.1058, 0.5188], ["Zr", 0.8063, 0.9281, 0.426], ["O", 0.8021, 0.14, 0.7307], ["O", 0.8151, 0.4026, 0.7252], ["O", 0.9423, 0.0881, 0.3631], ["Si", 0.9622, 0.2526, 0.6151], ["O", 0.2866, 0.8166, 0.413], ["Zr", 0.1466, 0.9722, 0.2676], ["Zr", 0.4243, 0.8573, 0.2431], ["O", 0.4176, 0.857, 0.3262], ["O", 0.208, 0.5187, 0.4341], ["Zr", 0.8929, 0.996, 0.7487], ["O", 0.1112, 0.5361, 0.3202], ["O", 0.1652, 0.2707, 0.4593], ["O", 0.2083, 0.8581, 0.7416], ["O", 0.3705, 0.7923, 0.5356], ["O", 0.799, 0.5061, 0.5561], ["O", 0.7789, 0.0021, 0.8297], ["O", 0.7578, 0.6696, 0.2488], ["O", 0.875, 0.1937, 0.2677], ["Zr", 0.5726, 0.6588, 0.302], ["O", 0.7889, 0.7599, 0.4664], ["O", 0.5704, 0.0447, 0.2251], ["Zr", 0.4737, 0.3319, 0.3167], ["O", 0.8206, 0.0951, 0.6114], ["Zr", 0.801, 0.4737, 0.3845], ["O", 0.0335, 0.9931, 0.4453], ["O", 0.7099, 0.8931, 0.6953], ["Zr", 0.4016, 0.1142, 0.61], ["O", 0.086, 0.9202, 0.3448], ["Si", 0.877, 0.684, 0.7773], ["Zr", 0.6211, 0.3851, 0.7431], ["Zr", 0.3187, 0.6216, 0.6759], ["O", 0.5449, 0.188, 0.3483], ["O", 0.3659, 0.0695, 0.8411], ["O", 0.2702, 0.1169, 0.5318], ["O", 0.0718, 0.7902, 0.5039], ["O", 0.9129, 0.3505, 0.4103], ["O", 0.0748, 0.1743, 0.7582], ["Zr", 0.3698, 0.4801, 0.4451], ["Zr", 0.8561, 0.5162, 0.6468], ["O", 0.072, 0.2732, 0.6648], ["O", 0.3651, 0.643, 0.2692], ["Zr", 0.5066, 0.0037, 0.3935], ["O", 0.912, 0.3625, 0.6349], ["O", 0.5408, 0.0158, 0.7636], ["H", 0.3123, 0.5486, 0.2545], ["H", 0.8382, 0.766, 0.2438], ["H", 0.7883, 0.6178, 0.2726], ["H", 0.6056, 0.3728, 0.2188], ["H", 0.5241, 0.2142, 0.839], ["H", 0.0687, 0.6954, 0.8101], ["H", 0.778, 0.9516, 0.8631], ["H", 0.2932, 0.048, 0.8683]]}, "definitions": "The barrier for holes is the channel's valence edge less the insulator's, and that for electrons is the insulator's conduction edge less the channel's. By our own rule, the glass's valence edge passes over one filled level for every 20 anions, which in oxides usually puts it 0.2 to 0.7 eV under the highest, and with nitrogen can put it further. Its conduction edge passes over up to as many empty levels that are spread over fewer than ten atoms.", "run_times": ["r²SCAN and HSE06 on the channel in our DFT code, 2 runs (3 to 12 atoms): 8 to 30 s each on 16 vCPUs (AMD EPYC, Intel Xeon).", "melt, quench and vibrations of the glass with PET-MAD, 6 runs (99 atoms): 1,009 to 1,249 s each on 4 vCPUs (Intel Xeon).", "r²SCAN relaxation of the glass in our DFT code, 6 runs (99 atoms): 98 to 351 s each on 16 vCPUs (AMD EPYC, Intel Xeon).", "levels of the glass in our DFT code, once with HSE06 and twice with dielectric-dependent PBE0, 6 runs (99 atoms): 183 to 368 s each on 16 vCPUs (AMD EPYC).", "melt and quench of the film with PET-MAD, 16 runs (123 atoms): 1,449 to 3,021 s each on 4 vCPUs (AMD EPYC).", "relaxation of the sheet on the film with PET-MAD and D3, 16 runs (159 atoms): 525 to 698 s each on 4 vCPUs (AMD EPYC).", "r²SCAN+rVV10 relaxation of the stack in our DFT code, 16 runs (159 atoms): 65 to 202 s each on 16 vCPUs (AMD EPYC, Intel Xeon)."]}